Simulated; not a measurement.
{"formula": "MgNb2Rh3Bi3", "space_group": "Cc", "property": "band gap", "method": {"name": "HSE06, without phonons or spin–orbit coupling, but for the values that name the coupling", "program": "dft", "known_error": "In our tests on 13 compounds of Ru, Rh or Os without moments, to which it gave under 2.3 eV, HSE06's gap was always wider than the measured one, by 0.35 eV on average."}, "notes": ["The change that spin–orbit coupling makes to the gap is from HSE06 made self-consistent with it.", "Coordinates of k are in the reciprocal axes of the conventional cell."], "caution": "The crystal's structure or ground state is in some doubt; see the notes after the results.", "values": {"band_gap_eV": 1.27, "gap_type": "direct", "valence_top_at": "zone-boundary point k = (0, 1, 0)", "conduction_bottom_at": "zone-boundary point k = (0, 1, 0)", "least_direct_gap_eV": 1.27, "band_gap_with_spin_orbit_eV": 1.21, "least_direct_gap_with_spin_orbit_eV": 1.21}, "structure": {"cell": {"a": 7.728, "b": 13.371, "c": 7.729, "beta": 109.62}, "sites": [["Mg", "4a", 0, 0.0861, 0], ["Nb", "4a", 0.002, 0.2513, 0.5087], ["Nb", "4a", 0.008, 0.4166, 0.0088], ["Rh", "4a", 0.3636, 0.405, 0.1158], ["Rh", "4a", 0.3729, 0.2395, 0.6406], ["Rh", "4a", 0.3988, 0.0838, 0.14], ["Bi", "4a", 0.2437, 0.0766, 0.7598], ["Bi", "4a", 0.2503, 0.2453, 0.2618], ["Bi", "4a", 0.2671, 0.4192, 0.7486]], "relaxed_in": "r²SCAN", "starting_structure": "a calculated one from the Open Quantum Materials Database"}, "ground_state": {"method": "r²SCAN", "program": "dft", "energy_above_hull_meV_per_atom": 0, "band_gap_eV": 0.85, "band_gap_with_spin_orbit_eV": 0.81, "magnetic_order": "none"}, "notes_on_the_results": {"notes": ["The valence bands are as high at Γ, to within 0.01 eV.", "The coupling changes the ground state's gap by at most a third, and on average narrows its direct gaps by under a third of the least one, so the bands are taken not to be inverted by it.", "The remaining notes are on the crystal's structure and ground state.", "The ground state's band edges weren't searched for again with spin–orbit coupling, so its gap with that may be too wide."]}, "run_times": {"this_property": ["HSE06 single point with band energies, 3 runs (18 atoms): from 36 s (3×3×3 k-mesh, bands at 8 k-points) to 90 s (36 k-points, bands at 6 k-points) on 16 vCPUs (AMD EPYC), summing to 2.7 min.", "HSE06+SOC single point with band energies (18 atoms, 3×3×3 k-mesh, bands at 1 k-point): 3.3 min on 32 vCPUs (AMD EPYC).", "Together these used 2.5 vCPU-hours."]}}